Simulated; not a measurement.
{"formula": "LiAc2CoO6", "space_group": "I4/mmm", "property": "orbital make-up of the electronic states", "method": {"name": "r²SCAN+U (U = 2.3 eV on Co), with Löwdin's projections of the states", "program": "our DFT code", "known_error": "In our tests on eleven compounds of Cr to Ni, VASP's U, which acts on other orbitals than our DFT code's, gave the d states 1 to 9 points more of the valence edge, in one made the lowest empty state another band's, and moved the d states' centre up by up to 0.4 eV and the anion's p down by up to 0.6 in the five where those were compared, while another choice of orbitals often changes a share by 10 to 60% of itself."}, "notes": ["Our DFT code projects the states on free atoms' orbitals, made orthogonal by Löwdin's method, and our own script averages over energy, so counts and shares are approximate.", "A shell's centre is the mean energy of the middle 80% of its filled states, over all its element's atoms, and its marks are the means around their 10% and 90% points. Its count includes its share of the bonds, so a formally empty shell has one too.", "What a shell has below the lowest energy that is counted, as in the 2s bands of N, O and F, is left out, so its count can be short.", "Energies are from the valence-band top, and states are counted down to −12 eV. A shell may have gaps between its marks, so its centre is a mean and needn't be a level. Weight in a distant band can pull a mark far out, and the centre too.", "The U lowers the filled states of the shell that it acts on and raises the empty ones, so these figures depend on its size.", "The shares of the highest filled and the lowest empty state are means over any states that are degenerate with them. Those within 0.3 eV can differ, since a flatter band nearby can outweigh that state.", "The rest of the states lies in shells that aren't named, such as most elements' outer s, or in no orbital, as between the atoms. Most metals' empty p shells aren't projected on, so their neighbours' counts and shares take in part of that weight.", "The d shell of Ac is wide enough to take in part of the neighbours' states, so its weight in the filled states can be too high.", "The f shell of Ac is empty in the free atom, so its count is mixed in from other states, and its weight in the filled states depends much on the projection.", "The values leave out spin–orbit coupling.", "The remaining notes are on the crystal's structure and ground state.", "In our tests on oxides, the gap in r²SCAN with a U missed measured ones by 0.5 eV on average, and was about as often too wide as too narrow.", "With spin–orbit coupling a gap in r²SCAN+U is usually too narrow, so it needn't be nearer the real one than the gap without.", "r²SCAN+U can choose the wrong magnetic order, or give one to a crystal that really has none.", "With a U, an order of the d orbitals can distort a crystal far more than it really does."], "caution": "The crystal's structure or ground state is in some doubt; see the notes after the results.", "values": {"filled_shells": {"Co 3d": {"electrons_per_atom": 6.7, "centre_eV": -4.73, "lower_mark_eV": -6.4, "upper_mark_eV": -1.4}, "Ac 6d": {"electrons_per_atom": 1.0, "centre_eV": -2.41, "lower_mark_eV": -4.6, "upper_mark_eV": -0.8}, "Ac 5f": {"electrons_per_atom": 0.4, "centre_eV": -2.09, "lower_mark_eV": -4.7, "upper_mark_eV": -0.5}, "O 2p": {"electrons_per_atom": 4.8, "centre_eV": -1.96, "lower_mark_eV": -4.5, "upper_mark_eV": -0.4}}, "shares_within_0.3_eV_of_the_valence_band_top_percent": {"O 2p": 92, "Co 3d": 3, "Ac 5f": 2, "Ac 6d": 1, "the rest": 2}, "shares_within_0.3_eV_of_the_conduction_band_bottom_percent": {"Co 3d": 66, "O 2p": 28, "Ac 6d": 3, "Ac 5f": 1, "the rest": 2}, "shares_of_the_highest_filled_state_percent": {"O 2p": 96, "Ac 5f": 1, "the rest": 3}, "shares_of_the_lowest_empty_state_percent": {"Co 3d": 65, "O 2p": 27, "Ac 6d": 4, "Ac 5f": 1, "the rest": 3}}, "structure": {"cell": {"a": 5.483, "c": 7.832}, "sites": [["Li", "2a", 0, 0, 0], ["Co", "2b", 0, 0, 0.5], ["Ac", "4d", 0, 0.5, 0.25], ["O", "4e", 0, 0, 0.2611], ["O", "8h", 0.2625, 0.2625, 0]], "relaxed_in": "r²SCAN+U (U = 2.3 eV on Co)", "starting_structure": "a calculated one from the Alexandria database"}, "ground_state": {"method": "r²SCAN+U", "program": "our DFT code", "energy_above_hull_meV_per_atom": 0, "magnetic_order": "antiferromagnetic"}, "notes_on_the_results": {"notes": ["The remaining notes are on the crystal's structure and ground state.", "The crystal's structure is within 0.1 Å of space group Fm-3m.", "The crystal's relaxation began in space group Fm-3m with 10 atoms in the primitive cell, and didn't keep that symmetry.", "The electrons with a U may settle in several states, and this is the lowest that a search found in this cell."]}, "run_times": {"this_property": ["Our DFT code, r²SCAN+U single point with density of states (20 atoms, 6×6×6 k-mesh, 12×12×12 k-mesh for the density of states, spin-polarised): 5.5 min on 16 vCPUs (Intel Xeon)."]}}